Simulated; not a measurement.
{"formula": "AgScSnS4", "space_group": "Imma", "property": "electronic permittivity and Born charges", "method": {"name": "HSE06 perturbation theory, with the ions held, on the structure from r²SCAN", "program": "dft", "known_error": "In our tests of HSE06 on 19 crystals without moments, the electronic permittivity was typically 2% from the measured one, and at worst 35% too low."}, "notes": ["The indices and the reflectance, at normal incidence, hold well below the gap and above the vibrations, and the polarisability is by Clausius and Mossotti's relation. A single permittivity is a mean over directions, and the single index and the reflectance follow from the mean electronic permittivity. The principal indices are listed lowest first, and the birefringence is their spread.", "Tensors have x along a and y in the plane of a and b, and a Born tensor is that of the atom at its site's listed position, with a row for each direction of the field. An element's sites are numbered in the structure's order.", "The structure's stability wasn't tested in HSE06.", "The values leave out spin–orbit coupling.", "The remaining notes are on the crystal's structure and ground state.", "r²SCAN puts Cu's and Ag's filled d levels too high, so such a compound's gap is typically 0.6 to 1.1 eV too narrow, and can close."], "caution": "Some of these results are doubtful; see the notes after them.", "structure": {"cell": {"a": 7.577, "b": 7.634, "c": 10.777}, "sites": [["Ag", "4e", 0, 0.25, 0.6343], ["Sc", "4c", 0.25, 0.25, 0.25], ["Sn", "4a", 0, 0, 0], ["S", "8h", 0, 0.0203, 0.2373], ["S", "8i", 0.2323, 0.25, 0.0065]], "relaxed_in": "r²SCAN", "starting_structure": "a calculated one from the Alexandria database"}, "values": {"electronic_permittivity": 6.94, "refractive_index": 2.63, "principal_refractive_indices": [2.624, 2.631, 2.649], "birefringence": 0.025, "reflectance_below_the_gap": 0.202, "electronic_polarisability_Å3_per_formula_unit": 24.7, "electronic_permittivity_tensor": [[6.89, 0, 0], [0, 7.02, 0], [0, 0, 6.92]], "born_charges_e": [{"site": "Ag", "mean": 1.02, "tensor": [[1.09, 0, 0], [0, 0.98, 0], [0, 0, 1.0]]}, {"site": "Sc", "mean": 3.62, "tensor": [[4.34, 0, 1.41], [0, 3.0, 0], [1.57, 0, 3.51]]}, {"site": "Sn", "mean": 4.11, "tensor": [[3.0, 0, 0], [0, 5.2, 1.05], [0, 0.86, 4.12]]}, {"site": "S1", "mean": -2.21, "tensor": [[-2.29, 0, 0], [0, -2.12, -0.24], [0, -0.47, -2.22]]}, {"site": "S2", "mean": -2.16, "tensor": [[-1.93, 0, -0.35], [0, -2.47, 0], [-0.11, 0, -2.1]]}]}, "ground_state": {"method": "r²SCAN", "program": "dft", "energy_above_hull_meV_per_atom": 0, "magnetic_order": "none"}, "notes_on_the_results": {"notes": ["The DFT code puts the error of ε∞ from its k-points at 0.16, or 2.3% of its mean, which is within the 5% that we allow.", "Where the gap without exact exchange is narrow or closed, as it is here, HSE06's electronic permittivity can be far off."]}, "run_times": {"this_property": ["HSE06 single point (14 atoms, 3×3×3 k-mesh): 21 s on 16 vCPUs (AMD EPYC).", "HSE06 DFPT permittivity and Born charges with their ground state (14 atoms, 3×3×3 k-mesh, 6×6×6 k-mesh for the field's response in a reduced basis, 2×2×2 k-mesh for the exact exchange in that response): 23 min on 32 vCPUs (AMD EPYC).", "Together these used 13 vCPU-hours."]}}